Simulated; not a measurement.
{"formula": "C12H12CuN12", "space_group": "C2/c", "property": "effective masses", "method": {"name": "r²SCAN+rVV10 without spin–orbit coupling or phonons, as the bare bands' conductivity masses, averaged over each edge's carriers at 300 K", "program": "The DFT code and BoltzTraP2 26.3.1"}, "notes": ["A carrier's mass is the harmonic mean over directions.", "The distance to the next band is the least at one k-point, among the states within 0.1 eV of the edge.", "The masses are averaged over magnetic domains.", "The moments are held in their order, which a real crystal may have lost at 300 K. Another order, even of nearly the same energy, can halve or double a heavy mass.", "Values are capped at 50 mₑ. A heavier mass is only rough, and the interpolation's noise can make it far too light.", "The remaining notes are on the crystal's structure and ground state.", "r²SCAN makes azides too stable beside N₂. So an azide can seem stable though the real one would release energy by giving off N₂.", "Without a U, the gap in r²SCAN+rVV10 of a compound with moments on an open d shell can be several times too narrow.", "r²SCAN+rVV10 can choose the wrong magnetic order, or give one to a crystal that really has none."], "caution": "Some of these results are doubtful; see the notes after them.", "values": {"electron_mass_mₑ": "over 50", "electron_masses_by_direction_mₑ": {"at 17° from c": "over 50", "along b": "over 50", "at 17° from the normal to the bc plane": "over 50"}, "electron_density_of_states_mass_mₑ": 18, "effective_density_of_conduction_states_at_300_K_per_cm3": 1.9e+21, "distance_to_the_next_conduction_band_of_its_spin_eV": 0.0, "hole_mass_mₑ": "over 50", "hole_masses_by_direction_mₑ": {"at 3° from c": "over 50", "along b": "over 50", "at 3° from the normal to the bc plane": "over 50"}, "hole_density_of_states_mass_mₑ": 13, "effective_density_of_valence_states_at_300_K_per_cm3": 1.2e+21, "distance_to_the_next_valence_band_of_its_spin_eV": 0.0}, "structure": {"cell": {"a": 23.596, "b": 3.89, "c": 15.502, "beta": 94.4}, "sites": [["Cu", "4e", 0, 0.5036, 0.25], ["C", "8f", 0.0893, -0.1532, 0.6543], ["C", "8f", 0.1245, 0.3586, 0.2737], ["C", "8f", 0.1786, 0.1329, 0.6103], ["C", "8f", 0.1982, 0.1183, 0.966], ["C", "8f", 0.2148, 0.0735, 0.0535], ["C", "8f", 0.2333, 0.2935, 0.9129], ["N", "8f", 0.0248, 0.3194, 0.8633], ["N", "8f", 0.0453, 0.4776, 0.9237], ["N", "8f", 0.066, 0.6214, 0.9834], ["N", "8f", 0.0754, 0.3359, 0.2224], ["N", "8f", 0.1443, -0.0735, 0.6656], ["N", "8f", 0.1676, 0.2026, 0.2415], ["H", "8f", 0.0613, -0.0711, 0.5998], ["H", "8f", 0.128, 0.4914, 0.3349], ["H", "8f", 0.1489, 0.2931, 0.5709], ["H", "8f", 0.158, 0.0117, 0.9398], ["H", "8f", 0.2054, 0.2934, 0.6542], ["H", "8f", 0.2209, 0.3252, 0.8446]], "relaxed_in": "r²SCAN+rVV10", "starting_structure": "a measured one from the Crystallography Open Database"}, "ground_state": {"method": "r²SCAN+rVV10", "program": "dft", "energy_above_hull_meV_per_atom": 306, "magnetic_order": "antiferromagnetic"}, "notes_on_the_results": {"notes": ["Electrons: 320 mₑ at 17° from c, 470 along b and 1200 at 17° from the normal to the bc plane, with a harmonic mean of 490. Their density-of-states mass, with all bands and valleys, is 17.8 mₑ. At the edge's own wavevector, the next band of its spin lies 0.01 eV higher. Among the states within 0.1 eV of the edge, that vertical distance falls to zero.", "Holes: 54 mₑ at 3° from c, 96 along b and 600 at 3° from the normal to the bc plane, with a harmonic mean of 98. Their density-of-states mass, with all bands and valleys, is 13.1 mₑ. At the edge's own wavevector, the next band of its spin lies 0.04 eV lower. Among the states within 0.1 eV of the edge, that vertical distance falls to zero.", "The gap of these bands, 1.21 eV, is well under HSE06's, 2.71, but HSE06 can overstate the gaps of such compounds, so either may be the nearer.", "The magnetic cell is twice as large as the crystal's primitive cell. That folds the bands, so the next band can be the same one, brought from another wavevector.", "The interpolation failed our checks on a uniform k-mesh of 48 points, so these masses are from one of 120, with any finer points near the band edges.", "A check of the slopes at some points suggests that the interpolation makes the electrons about 9% too heavy.", "The remaining notes are on the crystal's structure and ground state.", "The crystal's relaxation moved far from the starting structure.", "Its cell's b ends 10% shorter than in the measured structure from which it began. The calculation leaves out thermal and zero-point expansion."], "on_the_method": {"known_error": "We have no test on magnets or on bands as narrow as its electrons' and holes', whose masses depend strongly on the functional, and whose real carriers often hop as small polarons."}}, "run_times": {"this_property": ["r²SCAN+rVV10 single point with band energies, 12 runs (148 atoms, 40 k-points, spin-polarised): from 2.4 min (bands at 61 k-points) to 10 min (bands at 160 k-points) on 16 vCPUs (AMD EPYC), summing to 84 min.", "BoltzTraP2, band interpolation and Boltzmann transport, 2 runs (148 atoms, 22 bands): 3 s (26 irreducible k-points) and 3 s (75 irreducible k-points) on 4 vCPUs (AMD EPYC).", "Together these used 22 vCPU-hours."]}}